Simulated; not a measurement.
{"formula": "NaTlCa2I6", "space_group": "R3", "property": "orbital make-up of the electronic states", "method": {"name": "r²SCAN+rVV10, with Löwdin's projections of the states", "program": "our DFT code", "known_error": "In our tests on 61 crystals, our DFT code and VASP agreed within 0.05 eV on a centre and 1 point on a share nine times in ten, but another choice of orbitals often changes a share by 10 to 60% of itself, and typically moves a centre by 0.1 eV, or by 0.3 for an early metal's d and 0.7 for a metal's p."}, "notes": ["Our DFT code projects the states on free atoms' orbitals, made orthogonal by Löwdin's method, and our own script averages over energy, so counts and shares are approximate.", "A shell's centre is the mean energy of the middle 80% of its filled states, over all its element's atoms, and its marks are the means around their 10% and 90% points. Its count includes its share of the bonds, so a formally empty shell has one too.", "Energies are from the valence-band top, and states are counted down to −17 eV. A shell may have gaps between its marks, so its centre is a mean and needn't be a level. Weight in a distant band can pull a mark far out, and the centre too.", "The shares of the highest filled and the lowest empty state are means over any states that are degenerate with them. Those within 0.3 eV can differ, since a flatter band nearby can outweigh that state.", "The rest of the states lies in shells that aren't named, such as most elements' outer s, or in no orbital, as between the atoms. Most metals' empty p shells aren't projected on, so their neighbours' counts and shares take in part of that weight.", "The empty d shell of Ca is projected on for the shares, and not for the counts.", "The d shell of Ca is wide enough to take in part of the neighbours' states, so its weight in the filled states can be too high.", "These states are calculated without spin–orbit coupling, which would split I 5p and Tl 6p.", "The remaining notes are on the crystal's structure and ground state.", "Without spin–orbit coupling, the gap in r²SCAN+rVV10 of a halide of Tl or Pb is typically about 10% too narrow.", "With spin–orbit coupling a gap in r²SCAN+rVV10 is usually too narrow, so it needn't be nearer the real one than the gap without."], "values": {"filled_shells": {"Tl 6s": {"electrons_per_atom": 2.0, "centre_eV": -3.73, "lower_mark_eV": -4.6, "upper_mark_eV": -0.1}, "Tl 6p": {"electrons_per_atom": 1.0, "centre_eV": null, "lower_mark_eV": null, "upper_mark_eV": -1.0}, "I 5p": {"electrons_per_atom": 5.6, "centre_eV": -1.48, "lower_mark_eV": -2.6, "upper_mark_eV": -0.6}}, "shares_within_0.3_eV_of_the_valence_band_top_percent": {"I 5p": 77, "Tl 6s": 19, "Ca 3d": 3, "the rest": 1}, "shares_within_0.3_eV_of_the_conduction_band_bottom_percent": {"Tl 6p": 45, "Ca 3d": 34, "I 5p": 6, "the rest": 15}, "shares_of_the_highest_filled_state_percent": {"I 5p": 81, "Tl 6s": 16, "Ca 3d": 2, "the rest": 1}, "shares_of_the_lowest_empty_state_percent": {"Tl 6p": 57, "Ca 3d": 17, "I 5p": 6, "the rest": 20}}, "structure": {"cell": {"a": 8.117, "c": 21.391}, "sites": [["Na", "3a", 0, 0, 0], ["Tl", "3a", 0, 0, 0.4896], ["Ca", "3a", 0, 0, 0.1941], ["Ca", "3a", 0, 0, 0.6881], ["I", "9b", 0.0266, 0.3394, 0.2703], ["I", "9b", 0.0631, 0.7191, 0.7683]], "relaxed_in": "r²SCAN+rVV10", "starting_structure": "a calculated one from the Alexandria database"}, "ground_state": {"method": "r²SCAN+rVV10", "program": "our DFT code", "energy_above_hull_meV_per_atom": 46, "magnetic_order": "none"}, "notes_on_the_results": {"notes": ["Part of Tl 6p lies far down, among the s bands, which pull its lower mark down to −11.6 eV, and can pull its centre too, which comes out at −3.33 eV, so neither is given as a value."]}, "run_times": {"this_property": ["Our DFT code, r²SCAN+rVV10 single point with density of states, 2 runs (10 atoms, 4×4×4 k-mesh, 9×9×9 k-mesh for the density of states): 55 to 88 s each on 16 vCPUs (Intel Xeon).", "Of these, the runs added for the analysis of the shells (methods run: r²SCAN+rVV10) used 15 vCPU-minutes.", "Of these, the runs added for the analysis of the band edges (methods run: r²SCAN+rVV10) used 23 vCPU-minutes.", "A calculation may also rest on runs that weren't added for it."]}}